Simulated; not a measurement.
{"formula": "BaNd2Mn2O7", "space_group": "I4/mmm", "property": "band gap", "method": {"name": "HSE06, without phonons or spin–orbit coupling", "program": "our DFT code", "known_error": "In our tests HSE06 and r²SCAN disagreed on which magnets are half-metals, as on Co₂MnSi and Co₂FeSi, and we have no test of one spin's gap against measurement."}, "notes": ["HSE06 exaggerates a metal's splitting of the spins, and can make a half-metal of one that really has no such gap, or no moments.", "The calculation keeps the crystal's symmetry, so it could miss a gap that needs orbitals or charges to order, or atoms to pair.", "The remaining notes are on the crystal's structure and ground state.", "Nd is calculated as trivalent, with its 4f electrons held in the core, so their moment and levels are left out. Its PAW file is pslibrary's, regenerated with an added f projector that was set by agreement with VASP.", "r²SCAN+U can choose the wrong magnetic order, or give one to a crystal that really has none."], "caution": "The crystal's structure or ground state is in some doubt; see the notes after the results.", "values": {"band_gap_eV": 0.0, "gap_of_one_spin_eV": 4.56, "sizes_of_the_largest_moments_within_atomic_spheres_μB": {"Mn": 3.47}}, "structure": {"cell": {"a": 3.91, "c": 20.527}, "sites": [["Ba", "2a", 0, 0, 0], ["Nd", "4e", 0, 0, 0.1819], ["Mn", "4e", 0, 0, 0.4005], ["O", "2b", 0, 0, 0.5], ["O", "4e", 0, 0, 0.2942], ["O", "8g", 0, 0.5, 0.1077]], "relaxed_in": "r²SCAN+U (U = 1.7 eV on Mn)", "starting_structure": "a calculated one from the Materials Project"}, "ground_state": {"method": "r²SCAN+U", "program": "our DFT code", "energy_above_hull_meV_per_atom": 6, "band_gap_eV": 0.0, "magnetic_order_without_4f_moments": "ferromagnetic", "kind_of_order_is_decided_in_this_method": false}, "notes_on_the_results": {"notes": ["It is a half-metal in HSE06: the minority spin has a gap of 4.56 eV, with the Fermi level about 2.4 eV above the gap's lower edge.", "In r²SCAN+U it is a half-metal too.", "The remaining notes are on the crystal's structure and ground state.", "The magnetic order is undecided, since the lowest states are too close to rank with confidence.", "The Mn ions lie on a symmetry axis and, by a rough count from the net moment, may have their d level partly filled, and no run started from a Jahn–Teller distortion that alternates from ion to ion. So r²SCAN+U could have missed a gap that needs such a distortion, or an order of the orbitals or charges.", "The crystal comes out as a metal with its U, which suits insulators: a U favours moments, and an order of charges or orbitals that would open a gap can be missed."]}, "run_times": {"this_property": ["Our DFT code, HSE06 single point with band energies, 2 runs (12 atoms, 147 k-points, bands at 7 k-points, spin-polarised): 6.5 to 6.8 min each on 16 vCPUs (AMD EPYC).", "Our DFT code, PBEsol+U single point, 6 runs (12 atoms, 25 k-points, spin-polarised): 5 to 7 s each on 4 vCPUs (AMD EPYC), summing to 35 s.", "Our DFT code, PBEsol+U search for the lowest filling of the orbitals (12 atoms, 25 k-points, spin-polarised, light settings): 15 s on 4 vCPUs (AMD EPYC).", "Together these used 3.6 vCPU-hours."]}}